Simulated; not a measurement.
{"formula": "Mn6Co5Ru", "space_group": "Immm", "property": "electric field gradients and quadrupole couplings", "method": {"name": "r²SCAN", "program": "dft", "known_error": "In our tests on 74 crystals, none a known magnet or with a U, 83 quadrupole couplings lay typically 10% from the measured ones, but small ones can be far off, and in four salts with nearly degenerate d orbitals Fe's Mössbauer splittings were mostly 1.6 to 3 times too large."}, "notes": ["The gradients are for atoms at rest. Vzz is the tensor's principal value of largest size. A coupling is the size of eQVzz/h, for the isotope's tabulated quadrupole moment Q (Stone, IAEA, INDC(NDS)-0833, 2021). A site's number counts its element's sites in the structure's order.", "The gradients are those of the magnetic state, whose order, uneven filling of the orbitals or slight distortion can give a site a gradient or an asymmetry that the structure's symmetry forbids. Where it makes a site's atoms differ, the largest is given. An NQR line leaves out the hyperfine field of that order, which would split it.", "The remaining notes are on the crystal's structure and ground state.", "r²SCAN puts the magnetic metals Cr, Fe and Co too low in energy beside many of their compounds, so one that has been made can seem unstable, most of all where that element is among its competing phases.", "r²SCAN can give a metal moments that are too large, or that the real one lacks, and can choose the wrong order.", "r²SCAN's large moments on Mn made several metals' volumes over 5% too large in our tests."], "caution": "Some of these results are doubtful; see the notes after them.", "structure": {"cell": {"a": 4.058, "b": 5.752, "c": 12.173}, "sites": [["Mn", "4g", 0, 0.2405, 0], ["Mn", "8l", 0, 0.2543, 0.3302], ["Co", "2b", 0, 0.5, 0.5], ["Co", "4i", 0, 0, 0.1674], ["Co", "4j", 0.5, 0, 0.335], ["Ru", "2c", 0.5, 0.5, 0]], "relaxed_in": "r²SCAN", "starting_structure": "a calculated one from the Alexandria database"}, "values": {"sites": {"Mn1": {"Vzz_1e21_V_per_m2": 0.86, "asymmetry": 0.12, "isotope": "55Mn", "quadrupole_coupling_size_MHz": 6.83, "highest_NQR_line_MHz": 2.04}, "Mn2": {"Vzz_1e21_V_per_m2": 0.4, "asymmetry": 0.21, "isotope": "55Mn", "quadrupole_coupling_size_MHz": 3.23, "highest_NQR_line_MHz": 0.96}, "Co1": {"Vzz_1e21_V_per_m2": 1.29, "asymmetry": 0.39, "Vzz_axis": "along b", "isotope": "59Co", "quadrupole_coupling_size_MHz": 13.1, "highest_NQR_line_MHz": 2.76}, "Co2": {"Vzz_1e21_V_per_m2": -0.13, "asymmetry": 0.5, "Vzz_axis": "along b", "isotope": "59Co", "quadrupole_coupling_size_MHz": 1.32, "highest_NQR_line_MHz": 0.276}, "Co3": {"Vzz_1e21_V_per_m2": 0.6, "asymmetry": 0.51, "Vzz_axis": "along a", "isotope": "59Co", "quadrupole_coupling_size_MHz": 6.08, "highest_NQR_line_MHz": 1.27}, "Ru": {"Vzz_1e21_V_per_m2": 1.04, "asymmetry": 0.29, "isotope": "101Ru", "quadrupole_coupling_size_MHz": 11.6, "highest_NQR_line_MHz": 3.42}}}, "ground_state": {"method": "r²SCAN", "program": "dft", "energy_above_hull_meV_per_atom": 85, "magnetic_order": "ferrimagnetic"}, "notes_on_the_results": {"notes": ["At Co2, a coarser mesh of k-points changes the gradient by 11%.", "By Löwdin's projections, Co1's d orbitals hold 7.87 electrons, and dxy + dx²−y² − (dxz + dyz)/2 − dz² is +0.02, with z along the axis of Vzz; Co2's d orbitals hold 7.86 electrons, and dxy + dx²−y² − (dxz + dyz)/2 − dz² is 0.00, with z along the axis of Vzz; Co3's d orbitals hold 7.87 electrons, and dxy + dx²−y² − (dxz + dyz)/2 − dz² is +0.01, with z along the axis of Vzz. These counts move charge from anions to cations, so they compare only between sites with like neighbours, and to about 0.03 electron. A positive imbalance makes Vzz more positive, but uneven p orbitals, which aren't counted, often outweigh it.", "At Mn1, Mn2 and Ru, a coarser mesh of k-points may change the gradient by up to a quarter, or by 0.04 × 10²¹ V/m² where it is small."]}, "run_times": {"this_property": ["r²SCAN single point with electric field gradients, 2 runs (12 atoms, spin-polarised): 53 s (576 k-points) and 69 s (1,296 k-points) on 16 vCPUs (AMD EPYC).", "r²SCAN single point (12 atoms, 576 k-points, spin-polarised): 69 s on 16 vCPUs (Intel Xeon).", "Together these used 51 vCPU-minutes."]}}